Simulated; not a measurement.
{"formula": "Mg2WMoO6", "space_group": "P1", "property": "magnetic ordering temperature, exchange couplings and magnons", "method": {"name": "r²SCAN linear response, with a classical Monte Carlo", "program": "The DFT code and UppASD 6.0.2"}, "notes": ["The spins are turned slightly, with all the electrons free to relax, and the energy is mapped on E = −Σ J e·e over pairs of unit vectors, so a positive J favours parallel spins.", "The magnons are from linear spin-wave theory without anisotropy.", "The response leaves out the U with which the crystal was relaxed.", "The Curie–Weiss temperature is much rougher than an ordering temperature, and can have the wrong sign where couplings compete.", "A coupling's neighbours are the number of such pairs that an atom of its first site has, on average.", "The values leave out spin–orbit coupling.", "The remaining notes are on the crystal's structure and ground state.", "The gap in r²SCAN+U may be too narrow, but a U on Mo or W can also open a gap in a crystal that is really a metal.", "The magnetic orders were compared without spin–orbit coupling, which is strong on W, and can change which is lowest.", "r²SCAN+U can choose the wrong magnetic order, or give one to a crystal that really has none.", "With a U, an order of the d orbitals can distort a crystal far more than it really does."], "caution": "Some of these results are doubtful; see the notes after them.", "values": {"neel_temperature_K": 190, "mean_field_temperature_K": 303, "curie_weiss_temperature_K": -87, "model_keeps_the_order": true, "magnon_bandwidth_meV": 178, "fastest_magnon_speed_km_per_s": 26, "slowest_magnon_speed_km_per_s": 12, "mean_spins_with_what_they_induce_μB": {"W": 0.85, "Mo": 2.75}, "chief_couplings": [{"pair": "W–Mo", "distance_Å": 3.77, "neighbours": 1, "spins": "parallel", "J_meV": 7.9}, {"pair": "W–Mo", "distance_Å": 3.8, "neighbours": 1, "spins": "opposed", "J_meV": -11.9}, {"pair": "W–Mo", "distance_Å": 3.8, "neighbours": 1, "spins": "opposed", "J_meV": 1.2}, {"pair": "W–Mo", "distance_Å": 3.84, "neighbours": 1, "spins": "opposed", "J_meV": -29.2}, {"pair": "W–Mo", "distance_Å": 3.84, "neighbours": 2, "spins": "parallel", "J_meV": 14.4}, {"pair": "Mo–Mo", "distance_Å": 5.17, "neighbours": 2, "spins": "opposed", "J_meV": -1.4}, {"pair": "Mo–Mo", "distance_Å": 5.54, "neighbours": 2, "spins": "opposed", "J_meV": -3.1}, {"pair": "Mo–Mo", "distance_Å": 5.57, "neighbours": 2, "spins": "parallel", "J_meV": -2.4}, {"pair": "Mo–Mo", "distance_Å": 7.57, "neighbours": 2, "spins": "opposed", "J_meV": -1.6}]}, "structure": {"cell": {"a": 5.17, "b": 5.216, "c": 5.543, "alpha": 62.27, "beta": 63.04, "gamma": 60.61}, "sites": [["Mg", "1a", 0, 0, 0], ["Mg", "1a", 0.4969, 0.5103, 0.5023], ["W", "1a", 0.2894, 0.3057, 0.1165], ["Mo", "1a", 0.7893, 0.8025, 0.6197], ["O", "1a", 0.0829, 0.3977, 0.8455], ["O", "1a", 0.1894, 0.9181, 0.3247], ["O", "1a", 0.3827, 0.69, 0.8361], ["O", "1a", 0.5445, 0.2054, 0.3306], ["O", "1a", 0.6737, 0.104, 0.8343], ["O", "1a", 0.9032, 0.5827, 0.3191]], "relaxed_in": "r²SCAN+U (U = 3 eV on W and 2.7 eV on Mo)", "starting_structure": "a calculated one from the Materials Project"}, "ground_state": {"method": "r²SCAN+U", "program": "dft", "energy_above_hull_meV_per_atom": 59, "magnetic_order": "antiferromagnetic"}, "notes_on_the_results": {"notes": ["In this calculation it is an insulator, with a gap of 0.42 eV. That is judged on a k-mesh, between whose points so narrow a gap may close.", "All of one atom's couplings add up to: W +68.2, Mo +87.0 meV. In such a sum each counts as positive where it favours this order. The model fades them out between 7 and 14 Å, and each sum is of the faded ones, though the chief couplings are given whole. In the model, parallel spins lie 46 meV per spin above this order, with the structure held.", "In the model this order is stable against every small turn, so no spiral, canting or other order lies lower.", "The response is on a k-mesh of 140 points, with a smearing of 0.05 eV.", "Moments on 4d and 5d elements, here Mo and W, often shrink when they're turned far, which this model leaves out.", "With the same couplings, quantum spins that all had one S would have mean-field and Curie–Weiss temperatures (S + 1)/S times as large as these classical ones. But the model's moments differ in size, and if the real spins do too, no such factor holds.", "The remaining notes are on the crystal's structure and ground state.", "The crystal's relaxation began in space group R3 with 10 atoms in the primitive cell, and didn't keep that symmetry.", "An estimate puts this formula's other structure higher. It rests on a stored DFT result in the DFT code's r²SCAN+U+rVV10, shifted by a fit to the scale of the DFT code's r²SCAN+U. Only the shift depends on a structure that a learned potential relaxed.", "The lowest calculated mixture of competing phases rests on the fitted energy of W, with which that metal's compounds are usually off by 0.1 eV for each of its atoms, and seldom by over 0.3. Alloys and other metal-rich compounds of W are left out in r²SCAN+U, and one of them might lower the mixture."]}, "run_times": {"this_property": ["r²SCAN single point (20 atoms, 75 k-points, spin-polarised, light settings): 21 s on 16 vCPUs (AMD EPYC).", "r²SCAN single point with exchange couplings (20 atoms, 140 k-points, spin-polarised): 8.4 min on 16 vCPUs (Intel Xeon).", "UppASD, classical Heisenberg Monte Carlo temperature scan with the model's ground state and spin waves (4 spins and 420 couplings per cell, supercells of some thousands of spins): 2.4 min on 2 vCPUs (AMD EPYC).", "Together these used 2.4 vCPU-hours."]}}